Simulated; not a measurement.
{"formula": "K3FeO2", "space_group": "P4_12_12", "property": "altermagnetism and spin splitting", "method": {"name": "r²SCAN", "program": "dft", "known_error": "Its classing of a given order agreed with a second analysis for all 137 antiferromagnets in our tests, and r²SCAN overstated the largest splitting by 40% in the one metal that we set against photoemission (Yang et al., arXiv:2405.12575)."}, "notes": ["In the calculated order, spins are opposed in all of the Fe–Fe pairs at 5.61 Å and in none at 6.09 Å. The real crystal's pattern can be another.", "The remaining notes are on the crystal's structure and ground state.", "A real form can lie above another if it is made at high pressure or temperature. DFT can also misrank two forms, as r²SCAN puts rutile above anatase, and hcp Co above bcc.", "r²SCAN can choose the wrong magnetic order, or give one to a crystal that really has none.", "r²SCAN puts the magnetic metals Cr, Fe and Co too low in energy beside many of their compounds, so this crystal's energy above the hull may be too high."], "caution": "The crystal's structure or ground state is in some doubt; see the notes after the results.", "structure": {"cell": {"a": 6.087, "c": 14.367}, "sites": [["K", "4a", 0.0112, 0.0112, 0], ["K", "8b", 0.0041, 0.4962, 0.625], ["Fe", "4a", 0.5002, 0.5002, 0], ["O", "8b", 0.2053, 0.2064, 0.2477]], "relaxed_in": "r²SCAN", "starting_structure": "a measured one from the Crystallography Open Database"}, "values": {"is_altermagnet": true, "largest_spin_moment_within_a_sphere_μB": 2.5, "wave_type": "d", "mean_splitting_in_the_top_1_eV_of_filled_states_eV": 0.027, "mean_splitting_in_the_bottom_1_eV_of_empty_states_eV": 0.04, "largest_splitting_in_those_filled_states_eV": 0.219, "is_clearly_below_other_sorts_of_order": true, "best_other_order_less_best_altermagnet_meV_per_magnetic_atom": 0.9}, "ground_state": {"method": "r²SCAN", "program": "dft", "energy_above_hull_meV_per_atom": 36, "magnetic_order": "antiferromagnetic"}, "notes_on_the_results": {"notes": ["It is an altermagnet, of d-wave type. No translation or inversion takes one spin's atoms to the other's, but a fourfold screw rotation does. So the two spins' bands are split, with a sign that changes across two surfaces through Γ. Of the orders that were searched, the best that isn't an altermagnet lies 1.3 meV per Fe higher. That compares the best order of each sort on the structure and k-points of the search's rougher runs, and so leaves out what each gains by relaxing. An order that alternates from cell to cell is no altermagnet. For each of the 5 distinct ways to double the cell, the one that is most like this order was also run, with no atom moved from this order's own relaxed structure. The lowest of those, which alternates across the (001) planes, lies 0.9 meV per Fe higher. The energy that is given for the best other order counts the lowest of the doubled cells too.", "The splittings leave out spin–orbit coupling, and are between each band and the same band of the other spin at its k-point. A mean splitting is over a mesh of 251 k-points that is skewed to keep off the planes where symmetry allows no splitting. The largest splitting found in the top 1 eV of the filled states is 0.22 eV, between −0.61 and −0.39 eV from the valence top, at a point near k = (0.22, 0.22, 0.01). Bands are paired in order of energy, which understates a splitting where they cross. Here k is in the reciprocal axes of the conventional cell.", "The remaining notes are on the crystal's structure and ground state.", "Another structure of this formula, one built by analogy with a form of K₃CoO₂, in space group Pnma, lies 11 meV per atom below the crystal.", "Without a U, the gap in r²SCAN of a compound with moments on an open d shell can be several times too narrow."]}, "run_times": {"this_property": ["r²SCAN single point with band energies (24 atoms, 72 k-points, bands at 125 k-points, spin-polarised): 2.1 min on 16 vCPUs (AMD EPYC).", "r²SCAN single point, 6 runs (spin-polarised): from 30 s (24 atoms, 64 k-points) to 1.9 min (48 atoms, 32 k-points) on 16 vCPUs (AMD EPYC), summing to 5.7 min.", "Together these used 2.1 vCPU-hours."]}}